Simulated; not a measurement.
{"formula": "SrZnF4", "space_group": "I4_1/a", "property": "point defect", "of": {"defect": "F vacancy"}, "method": {"name": "r²SCAN supercell at one k-point, searched from several starting structures in PBEsol, corrected for its size, and set against HSE06's band edges", "program": "VASP 6.6.1, with our DFT code for the band edges and the permittivity, and pydefect 0.10.1 for the correction", "known_error": "Seven anion vacancies' levels were 0.6 eV from measured ones on average; formation energies were 0.5 eV off for Schottky and Frenkel pairs, nearly all in halides, and a like calculation of neutral oxygen vacancies was 0.8 eV off."}, "notes": ["Charges from +1 to −1 were calculated, in a supercell of 60 atoms whose images lie 10.4 Å apart. There, at one mean-value k-point, away from Γ, VASP relaxed five defect structures with PBEsol, and then, with r²SCAN, the best at each charge that the defect held. A relaxation stops, often at its first step in the second functional, once it is predicted to gain under 4 meV more in the first or 8 meV in the second, and that gain is counted. One that runs out of steps may have up to 50 meV left. The size correction (after Kumagai and Oba) uses a static permittivity of 8.0 to 11.6 by axis.", "The remaining notes are on the crystal's structure and ground state.", "The gap of a halide in r²SCAN is typically 25 to 35% too narrow, by our tests."], "caution": "Some of these results are doubtful; see the notes after them.", "structure": {"origin_choice": 2, "cell": {"a": 5.445, "c": 11.635}, "sites": [["Sr", "4a", 0, 0.25, 0.125], ["Zn", "4b", 0, 0.25, 0.625], ["F", "16f", 0.1638, -0.0036, 0.7103]], "relaxed_in": "r²SCAN", "starting_structure": "a measured one from the Crystallography Open Database"}, "values": {"host_band_gap_eV": 7.6, "stable_charges": [1, -1], "further_charges_may_be_stable": true, "transition_levels": [{"charges": "+1/-1", "above_valence_band_eV": 5.94, "below_conduction_band_eV": 1.66}], "formation_energy_with_fermi_level_at_valence_band_top_eV": {"+1": -4.03, "0": 1.93, "-1": 7.86}, "formation_energy_with_fermi_level_in_mid_gap_eV": -0.23, "growth_for_these_energies": {"favours_the_defect": "most", "chemical_potentials_from_elements_at_0_K_eV": {"F": -3.89}, "in_equilibrium_with": ["the phases into which the crystal would decompose, in its place", "elemental Zn", "solid ZnF₂ from the Materials Project"]}, "opposite_growth": {"chemical_potentials_from_elements_at_0_K_eV": {"F": -1.09}, "in_equilibrium_with": ["the phases into which the crystal would decompose, in its place", "F₂ gas at 1000 K and 1 bar"], "adds_to_formation_energy_eV": 2.8}, "capture_of_a_carrier": {"charge_before": -1, "captures": "hole", "zero_phonon_line_eV": 5.93, "relaxation_energy_eV": 2.45, "mean_phonon_energy_meV": 31, "huang_rhys_factor": 79.0, "classical_barrier_to_nonradiative_capture_eV": 1.24, "emission_peak_if_radiative_eV": 3.48, "emission_width_at_300_K_eV": 0.89}}, "ground_state": {"method": "r²SCAN", "program": "our DFT code", "energy_above_hull_meV_per_atom": 17, "magnetic_order": "none"}, "notes_on_the_results": {"notes": ["Aligned by the mean electrostatic potential, HSE06's valence-band top lies 1.23 eV below r²SCAN's, and its conduction-band bottom 0.48 eV above r²SCAN's, whose gap is 5.89 eV with the supercell's settings. Unless it is said below, a deep level stays put while those edges move, so its depth changes by that edge's shift.", "The level (+1/−1) takes more than one electron at once, but there the charge 0 lies 0.02 eV higher, so near that a negative U isn't shown.", "At a charge of +1, its nearest Zn (at first 1.92 Å away) moves about 0.75 Å outwards. At a charge of −1, its nearest Zn (at first 1.92 Å away) moves about 0.55 Å inwards.", "These energies put the crystal 17 meV per atom above its competing phases of other formulas, which is within the functional's error, so it is taken as level with them, which narrows the chemical potentials' range or fixes them.", "At a charge of −1 the defect can capture a hole from the valence-band top, which frees 5.93 eV. The atoms then move, by 8.0 amu^½ Å in mass-weighted distance, and give 2.45 eV to phonons, so the emission peaks at 3.48 eV. Of that relaxation, 0.71 eV is the correction for the cell's size, mostly for the ions' polarisation beyond it. The motion and its forces are only those within the cell. By the forces that set off that motion, the phonons' mean energy is 31 meV, and so the Huang–Rhys factor is 79. That makes the band 0.65 eV wide at half its height in the cold, and 0.89 eV at 300 K. The two states' parabolas cross 1.2 eV up, which is the classical barrier to capture without light. Any error in HSE06's gap passes into these energies. This capture is at the level (0/−1), 5.93 eV above the valence-band top and 1.68 eV below the conduction-band bottom. That isn't among the levels above, since the state at a charge of 0 misses being stable by 0.02 eV where it comes nearest. In that state, with one unpaired electron and 61% of the atoms' spin on one Zn, its nearest Zn (at first 1.92 Å away) moves about 0.3 Å inwards. Stiff modes rule the phonons' mean energy, so the Huang–Rhys factor is a lower bound. The hole is taken from its band's edge, though by this method it first traps itself in this crystal, by 1.53 eV, which would lower the zero-phonon line by as much. In our tests in GaN, this method's emission peaks were 0.15 to 0.9 eV too low.", "F₂ is taken as no richer than at 1000 K and 1 bar, and all else is at 0 K. With the Fermi level less than 4.03 eV above the valence-band top its energy is below zero, so it would form until it had pushed the Fermi level back.", "HSE06 often makes so wide a gap too narrow, by a few tenths of an eV or, in the widest, by over 2 eV, so levels may lie further from one edge or both than is given, and one just inside the true gap may be missed. The edges' error also passes into the formation energies of charged states, and of those with a shallow or localised carrier.", "Another form of this crystal is 2 meV per atom lower, so this one may be unstable to a distortion that this supercell can't hold."]}, "run_times": {"this_property": ["Our DFT code, r²SCAN single point (12 atoms, 75 k-points): 8 s on 4 vCPUs (AMD EPYC).", "Our DFT code, HSE06 single point with band energies (12 atoms, 32 k-points, bands at 1 k-point): 25 s on 16 vCPUs (AMD EPYC).", "Our DFT code, r²SCAN single point with band energies (12 atoms, 128 k-points, bands at 4 k-points): 9 s on 4 vCPUs (AMD EPYC).", "Our DFT code, r²SCAN DFPT Γ-point phonons, permittivity and Born charges with their ground state (12 atoms, 75 k-points, further k-points of its own for the field's response): 16 s on 16 vCPUs (AMD EPYC).", "pydefect, finite-size charge corrections, 5 runs: 2 to 3 s each on 4 vCPUs (AMD EPYC), summing to 12 s.", "Its runs, timed or not, include those on the perfect crystal, and any on an element, but not those behind its hull of competing phases."]}}